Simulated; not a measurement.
{"formula": "Zn2NBr", "space_group": "Pna2_1", "property": "band gap under pressure", "method": {"name": "r²SCAN, from cells of slightly less and more volume with the shape and atoms relaxed, at 0 K", "program": "dft", "known_error": "In our tests of r²SCAN on nine mostly stiff crystals without moments, the gap's dE/d ln V was on average 1.0 eV from the measured one and its dE/dP 7 meV per GPa, though a soft crystal's error per GPa can be many times that."}, "notes": ["The remaining notes are on the crystal's structure and ground state.", "The gap in r²SCAN is typically 20 to 30% too narrow, by our tests."], "caution": "Some of these results are doubtful; see the notes after them.", "structure": {"cell": {"a": 6.207, "b": 7.639, "c": 6.087}, "sites": [["Zn", "4a", 0.0076, 0.0118, 0], ["Zn", "4a", 0.1252, 0.6789, 0.2236], ["N", "4a", 0.0726, 0.1275, 0.7384], ["Br", "4a", 0.0845, 0.6156, 0.7423]], "relaxed_in": "r²SCAN", "starting_structure": "a calculated one from the Materials Project"}, "values": {"gap_slope_with_pressure_meV_per_GPa": null, "gap_slope_with_log_volume_eV": null, "least_direct_gap_slope_with_log_volume_eV": null, "hydrostatic_bulk_modulus_GPa": null}, "ground_state": {"method": "r²SCAN", "program": "dft", "energy_above_hull_meV_per_atom": 0, "band_gap_eV": 2.54, "magnetic_order": "none"}, "notes_on_the_results": {"notes": ["Under pressure the structure rearranges, with atoms moving by up to 0.17 Å, so the numbers that follow may be far off, and don't count as results. With 2% less and more volume (steps of 0.02 in ln V), and the shape and atoms relaxed, the pressure changes by +0.92 and −1.16 GPa, which is a bulk modulus of 52.0 GPa. Each 1% of volume changes a by 0.16%, b by 0.51% and c by 0.34%. The r²SCAN gap changes by −3 meV when squeezed and by −52 meV when stretched. Those make no single slope. The squeezed side alone gives a dE/d ln V of 0.15 eV and the stretched side −2.61, and neither counts as a result. The least direct gap changes by −3 meV when squeezed and by −52 meV when stretched. Those make no single slope. The squeezed side alone gives a dE/d ln V of 0.15 eV and the stretched side −2.61, and neither counts as a result."]}, "run_times": {"this_property": ["r²SCAN relaxation in a fixed cell, 8 runs (16 atoms, 150 k-points): from 13 s (1 step) to 66 s (11 steps) on 16 vCPUs (AMD EPYC), summing to 5.4 min.", "r²SCAN single point with band energies, 3 runs (16 atoms, 36 k-points, bands at 47 k-points): 10 to 12 s each on 16 vCPUs (AMD EPYC), summing to 33 s.", "Together these used 95 vCPU-minutes."]}}